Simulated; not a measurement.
{"material": "amorphous Si₂₇Ge₁₈Te₅₀Se₅", "family": "infrared chalcogenide glasses", "design": {"base": "Te", "second": "Se", "second_percent": 5, "third": "Ge", "third_percent": 18, "fourth": "Si", "fourth_percent": 27}, "nominal_atomic_percent": {"Ge": 18.0, "Se": 5.0, "Si": 27.0, "Te": 50.0}, "method": "One cell of this glass, which learned potentials quenched from the melt and DFT then relaxed. One cell's values scatter about the glass's. The melts were cooled under a load, which was chosen to bring six trial glasses near their measured densities. So fast a quench leaves more disorder than a real glass has, and the composition may really crystallise or unmix. VASP then calculated the cells in r²SCAN+rVV10 at one k-point, without spin. A cell counts as relaxed if no force is over 0.15 eV/Å. A learned potential proposes how the ions follow a strain or a field, and directions in which it slides are pinned. That can leave one cell's modulus a fifth too high. The moduli are Voigt's averages, an upper bound. Neighbours are counted within 0.4 Å of the sum of their covalent radii but not across four-membered rings, and their means are over the atoms. The mean bond length averages each kind of bond's median. The formation energy is from the elements' crystals and molecules, whose runs had their own cutoff and k-meshes, with no correction. The electrons' responses are plain r²SCAN's. The spectrum is of independent electrons on a finer mesh, with the empty bands raised by HSE06's shift. Tauc's line is fitted where α is 100,000 to 400,000 per cm. The index is at 1550 nm, from that spectrum alone. The index leaves out the defects' absorption, below the Tauc gap or under 0.25 eV in r²SCAN. A nearly gapless cell's index can be a fifth from the others'.", "check_against_measurements": {"summary": "Against measurements on chalcogenide films and glasses, this method's mean error, and its root-mean-square error in a change, were: density 3% low and 4% (32 cases, and 1 with no value); Young's modulus 14% low and 20% (32 cases); index 7% high and 11% (18 cases); dielectric constant κ 4% high and 24% (8 cases, and 2 with no value); Tauc gap 22% low and 29% (27 cases). Over amorphous materials of all sorts, they were 1% high and 2% for 50 bond lengths, and 1% high and 13% for 53 coordination numbers. Between like materials the Tauc gap did no better than predicting no change. There were too few cases to judge dielectric constant κ. No formation energy or thermal conductivity was compared.", "properties": {"density": {"bar": "met", "least_change_taken_as_resolved": "10%"}, "Young's modulus": {"bar": "missed, with an error in a change of 20%, against a bar of 13% and 44% for predicting no change", "least_change_taken_as_resolved": "22%"}, "refractive index": {"bar": "missed, with an error in a change of 11%, against a bar of 3.5% and 22% for predicting no change", "least_change_taken_as_resolved": "13%"}, "mean bond length": {"bar": "missed, with an error in a change of 2.7% among films, against a bar of 2% and 22% for predicting no change", "least_change_taken_as_resolved": "4%"}, "mean coordination number": {"bar": "missed, with an error in a change of 13% (15% among films), against a bar of 10% and 69% for predicting no change", "least_change_taken_as_resolved": "17%"}}, "failed": {"Tauc gap, between like materials": "an error in a change of 29%, against a bar of 9% and 24% for predicting no change"}}, "atoms_in_the_cell": {"Ge": 18, "Se": 5, "Si": 27, "Te": 50}, "density_g_per_cm3": 4.515, "youngs_modulus_gpa": 23.659, "mean_coordination": 2.94, "mean_bond_length_angstrom": 2.553, "formation_energy_ev_per_atom": 0.017, "refractive_index": 3.343, "tauc_gap_ev": 0.955, "bulk_modulus_gpa": 18.803, "shear_modulus_gpa": 9.168, "hse06_gap_between_levels_at_gamma_ev": 0.533, "failures": ["It gave no response to a field. Its ε∞ was very uneven or far too large, as a level in the gap can make it, and is left out."], "structure_from_the_learned_potential": {"cubic_cell_side_angstrom": 14.798, "positions_angstrom": {"Ge": [[13.559, 7.18, 4.206], [8.476, 0.989, 5.941], [7.935, 9.055, 0.06], [11.549, 5.976, 7.502], [9.096, 6.945, 10.627], [10.269, 8.867, 14.101], [0.379, 8.083, 0.206], [13.742, 13.922, 4.735], [11.58, 7.245, 0.68], [14.443, 6.927, 8.257], [2.223, 6.785, 5.541], [2.041, 6.365, 1.286], [7.794, 11.539, 0.655], [7.086, 5.447, 3.844], [10.25, 6.389, 2.692], [3.86, 10.687, 10.886], [9.297, 2.855, 0.522], [2.037, 10.315, 14.622]], "Se": [[4.387, 10.436, 0.945], [13.86, 5.445, 10.305], [7.734, 10.536, 10.249], [6.837, 12.485, 13.312], [4.933, 11.597, 4.586]], "Si": [[9.625, 1.461, 11.26], [5.817, 6.851, 7.253], [7.159, 8.37, 10.582], [1.643, 0.457, 7.933], [1.826, 5.478, 3.544], [2.037, 13.158, 8.858], [7.872, 4.11, 8.673], [13.571, 13.381, 7.021], [7.067, 3.864, 10.975], [4.116, 12.102, 2.469], [6.137, 10.881, 11.919], [9.231, 6.097, 8.39], [4.058, 3.355, 13.687], [13.425, 7.034, 11.782], [6.853, 14.515, 3.169], [10.069, 14.746, 4.37], [8.869, 4.994, 11.966], [9.332, 2.405, 7.737], [10.655, 12.522, 4.963], [1.603, 0.947, 11.478], [1.126, 14.448, 3.902], [1.184, 13.417, 11.045], [5.302, 4.75, 2.278], [12.99, 14.728, 12.803], [0.139, 8.785, 11.79], [13.25, 1.053, 1.57], [6.914, 12.731, 4.73]], "Te": [[0.816, 11.91, 7.02], [7.144, 1.466, 11.726], [8.761, 11.033, 4.268], [5.864, 4.307, 7.12], [0.407, 8.689, 5.507], [6.119, 8.433, 12.964], [14.229, 4.706, 3.778], [14.232, 2.061, 12.232], [0.166, 9.402, 9.419], [1.602, 12.216, 2.763], [6.555, 1.872, 4.439], [4.959, 7.643, 9.494], [4.635, 7.793, 5.251], [1.999, 5.559, 7.777], [4.888, 14.364, 1.64], [11.405, 3.454, 6.768], [13.947, 0.788, 8.15], [1.832, 4.247, 14.511], [8.95, 5.456, 14.384], [11.137, 8.454, 11.539], [12.297, 1.224, 4.039], [7.955, 7.74, 2.52], [4.428, 12.562, 9.009], [12.634, 11.969, 3.5], [13.515, 12.894, 11.134], [2.366, 8.132, 12.776], [4.759, 4.774, 11.666], [10.467, 14.678, 13.0], [2.608, 2.189, 9.484], [2.777, 0.504, 5.648], [9.276, 3.931, 3.084], [13.242, 8.753, 2.131], [13.493, 5.958, 14.095], [7.372, 13.678, 7.024], [5.915, 2.965, 0.578], [12.106, 2.945, 0.458], [3.451, 0.931, 13.238], [13.477, 13.699, 0.272], [8.097, 7.876, 6.958], [9.127, 14.61, 2.03], [2.746, 12.348, 12.791], [10.11, 0.385, 9.069], [3.54, 3.675, 3.792], [10.817, 3.686, 11.065], [0.826, 1.632, 2.306], [11.392, 12.15, 7.374], [13.766, 10.207, 13.466], [11.112, 7.362, 5.146], [4.56, 6.935, 1.285], [10.475, 11.307, 0.081]]}}, "structure_relaxed_by_dft": {"cubic_cell_side_angstrom": 14.815, "positions_angstrom": {"Ge": [[13.495, 7.24, 4.182], [8.507, 1.027, 5.962], [7.984, 9.05, 0.028], [11.544, 6.055, 7.482], [9.119, 6.937, 10.655], [10.314, 8.891, 14.044], [0.463, 8.06, 0.206], [13.771, 13.875, 4.729], [11.593, 7.272, 0.652], [14.323, 6.984, 8.248], [2.139, 6.817, 5.509], [2.02, 6.281, 1.226], [7.738, 11.509, 0.638], [7.125, 5.447, 3.835], [10.209, 6.457, 2.697], [3.827, 10.693, 10.848], [9.342, 2.815, 0.508], [1.907, 10.374, 14.597]], "Se": [[4.244, 10.356, 0.988], [13.843, 5.501, 10.28], [7.778, 10.523, 10.38], [6.708, 12.493, 13.389], [4.97, 11.531, 4.583]], "Si": [[9.715, 1.449, 11.283], [5.776, 6.855, 7.319], [7.171, 8.356, 10.684], [1.728, 0.472, 7.893], [1.773, 5.487, 3.503], [2.139, 13.216, 8.861], [7.883, 4.123, 8.695], [13.66, 13.364, 7.029], [7.134, 3.845, 10.988], [4.112, 12.051, 2.488], [6.072, 10.882, 11.953], [9.236, 6.102, 8.416], [4.108, 3.315, 13.678], [13.372, 7.113, 11.738], [6.84, 14.52, 3.201], [10.119, 14.773, 4.456], [8.914, 4.983, 11.999], [9.359, 2.454, 7.749], [10.669, 12.551, 5.073], [1.668, 0.963, 11.431], [1.142, 14.468, 3.903], [1.266, 13.45, 11.026], [5.313, 4.697, 2.33], [13.084, 14.699, 12.784], [0.052, 8.903, 11.824], [13.271, 1.027, 1.546], [6.926, 12.714, 4.733]], "Te": [[0.921, 11.917, 7.067], [7.233, 1.452, 11.76], [8.795, 11.033, 4.335], [5.869, 4.309, 7.15], [0.313, 8.733, 5.537], [6.074, 8.448, 13.042], [14.185, 4.737, 3.862], [14.289, 2.037, 12.197], [14.81, 9.505, 9.437], [1.613, 12.228, 2.79], [6.531, 1.857, 4.499], [4.951, 7.66, 9.574], [4.564, 7.806, 5.333], [1.796, 5.531, 7.708], [4.9, 14.304, 1.651], [11.439, 3.525, 6.788], [14.052, 0.842, 8.007], [1.856, 4.152, 14.478], [9.025, 5.408, 14.41], [11.139, 8.561, 11.399], [12.335, 1.203, 4.037], [7.863, 7.824, 2.475], [4.528, 12.633, 9.053], [12.563, 11.945, 3.525], [13.64, 12.918, 11.06], [2.31, 8.224, 12.744], [4.831, 4.748, 11.67], [10.564, 14.658, 13.007], [2.679, 2.232, 9.443], [2.882, 0.411, 5.61], [9.297, 3.931, 3.076], [13.268, 8.771, 2.082], [13.501, 6.027, 14.061], [7.44, 13.68, 7.016], [5.931, 2.912, 0.595], [12.164, 2.963, 0.481], [3.503, 0.897, 13.198], [13.6, 13.682, 0.247], [8.051, 7.883, 7.017], [9.155, 14.638, 2.135], [2.798, 12.384, 12.781], [10.185, 0.422, 9.057], [3.51, 3.702, 3.867], [10.862, 3.695, 11.094], [0.818, 1.647, 2.328], [11.505, 12.102, 7.442], [13.593, 10.238, 13.493], [11.067, 7.467, 5.149], [4.54, 6.862, 1.327], [10.405, 11.317, 0.108]]}}, "run_times": ["melt and quench on a learned NEP in LAMMPS, and an anneal on PET-MAD-S 1.6, 6 runs (100 atoms): 1,025 to 1,046 s each on 4 vCPUs (AMD EPYC).", "r²SCAN+rVV10 relaxation in VASP, 6 runs (100 atoms): 595 to 2,106 s each on 16 vCPUs (AMD EPYC, Intel Xeon).", "r²SCAN response to a field in VASP, 4 runs (100 atoms): 2,416 to 3,603 s each on 16 vCPUs (AMD EPYC).", "r²SCAN+rVV10 force constants in VASP, 4 runs (100 atoms): 618 to 1,037 s each on 16 vCPUs (AMD EPYC, Intel Xeon).", "r²SCAN+rVV10 elastic constants in VASP, 6 runs (100 atoms): 942 to 1,336 s each on 16 vCPUs (AMD EPYC, Intel Xeon).", "HSE06 levels in VASP, 4 runs (100 atoms): 178 to 449 s each on 16 vCPUs (AMD EPYC, Intel Xeon).", "r²SCAN optical spectrum in VASP, 4 runs (100 atoms): 493 to 838 s each on 16 vCPUs (AMD EPYC)."]}